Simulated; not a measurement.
{"formula": "Nd4V5Si4O22", "space_group": "P-1", "property": "phonon spectrum", "method": {"name": "harmonic phonons by finite displacements in r²SCAN+U", "program": "Our DFT code for the forces and phonopy 4.13 for the interpolation, with our own scripts for the force constants and sums", "known_error": "In our tests of r²SCAN, 11 of 136 crystals with a measured structure had an imaginary mode, and in 7 crystals whose lowest mode was at 20i to 73i cm⁻¹, VASP's lay within 9 cm⁻¹ of it."}, "notes": ["The force constants are from frozen waves at 8 distinct wavevectors, on a superlattice that is at least 11 Å across.", "Its magnetic state has less symmetry than its space group, as has any distortion that comes with it, which can split modes, and where it makes two kinds of one named point, the softer is listed.", "The LO–TO splitting is from Born charges and ε∞ found by perturbation theory in our DFT code with PBEsol+U, on the crystal as relaxed in PBEsol+U, with a U of 2.4 eV on V, so the longitudinal modes and the highest frequency are less sure than the rest.", "The optical frequencies at Γ are without the shift of the longitudinal modes.", "The zone's boundary is listed only where a wave doubles the cell.", "The dispersion's lines are in the reciprocal axes of the conventional cell, and run from Γ up to the wave that doubles the primitive cell. A point with * is interpolated, which is least sure for the lowest branches, and can make a real mode imaginary. At ζ = 0 the longitudinal modes have their shift for that direction. Only the lowest and the highest modes are listed, and … stands for the rest.", "A negative frequency is an imaginary one.", "Wavevectors q are in the reciprocal axes of the conventional cell.", "Our tests of these vibrations against measurement had no crystal with a partly filled 4f shell in the core.", "The remaining notes are on the crystal's structure and ground state.", "Nd is calculated as trivalent, with its 4f electrons held in the core, so their moment and levels are left out. Its PAW file is pslibrary's, regenerated with an added f projector that was set by agreement with VASP.", "In our tests on oxides, the gap in r²SCAN with a U missed measured ones by 0.5 eV on average, and was about as often too wide as too narrow.", "r²SCAN+U can choose the wrong magnetic order, or give one to a crystal that really has none.", "With a U, an order of the d orbitals can distort a crystal far more than it really does."], "caution": "Some of these results are doubtful; see the notes after them.", "structure": {"cell": {"a": 5.614, "b": 7.236, "c": 11.041, "alpha": 80.16, "beta": 89.72, "gamma": 67.55}, "sites": [["Nd", "2i", 0.1332, 0.7125, 0.2568], ["Nd", "2i", 0.4152, 0.145, 0.251], ["V", "1a", 0, 0, 0], ["V", "1b", 0, 0, 0.5], ["V", "1c", 0, 0.5, 0], ["V", "1d", 0.5, 0, 0], ["V", "1e", 0.5, 0.5, 0], ["Si", "2i", 0.2011, 0.5921, 0.7293], ["Si", "2i", 0.3669, 0.2754, 0.5428], ["O", "2i", 0.0137, 0.4511, 0.1835], ["O", "2i", 0.0624, 0.8229, 0.6604], ["O", "2i", 0.1503, 0.7001, 0.0143], ["O", "2i", 0.2165, 0.1209, 0.5835], ["O", "2i", 0.2383, 0.0448, 0.868], ["O", "2i", 0.2466, 0.4367, 0.6348], ["O", "2i", 0.2723, 0.9557, 0.1297], ["O", "2i", 0.3233, 0.3747, 0.4009], ["O", "2i", 0.3298, 0.8441, 0.408], ["O", "2i", 0.3607, 0.2863, 0.0221], ["O", "2i", 0.4649, 0.548, 0.8079]], "relaxed_in": "r²SCAN+U (U = 1 eV on V)", "starting_structure": "a measured one from the Crystallography Open Database"}, "values": {"has_imaginary_modes": true, "most_imaginary_frequency_cm-1": -23, "most_imaginary_at": "q = (0, 1/2, 0)", "highest_frequency_cm-1": 1181, "optical_frequencies_at_gamma_cm-1": [39, 62, 84, 86, 90, 92, 102, 109, 121, 125, 127, 139, 140, 149, 151, 155, 162, 165, 181, 181, 185, 190, 192, 196, 212, 224, 227, 230, 234, 237, 245, 251, 256, 269, 277, 285, 292, 296, 299, 301, 316, 316, 324, 326, 332, 341, 348, 350, 355, 362, 367, 374, 383, 386, 387, 390, 395, 409, 414, 415, 417, 427, 435, 459, 470, 478, 487, 489, 489, 495, 511, 511, 518, 519, 528, 533, 543, 549, 555, 555, 562, 564, 592, 601, 617, 632, 674, 681, 848, 863, 883, 891, 917, 939, 943, 954, 1005, 1019, 1051, 1064, 1147, 1154], "highest_longitudinal_frequency_at_gamma_cm-1": 1181, "frequencies_at_zone_boundary_cm-1": {"q = (0, 1/2, 0)": [-23, 41, 67, 79, 90, 93, 95, 104, 109, 111, 115, 131, 134, 144, 148, 149, 151, 157, 160, 163, 168, 173, 179, 187, 200, 209, 211, 217, 221, 226, 232, 238, 238, 243, 246, 254, 264, 265, 275, 283, 291, 293, 301, 303, 317, 318, 324, 327, 335, 346, 360, 362, 369, 370, 375, 390, 390, 395, 400, 401, 408, 410, 420, 424, 436, 449, 460, 467, 472, 478, 491, 494, 498, 505, 509, 516, 520, 526, 532, 533, 536, 550, 558, 565, 583, 593, 607, 636, 640, 678, 687, 865, 871, 888, 890, 927, 937, 941, 954, 1009, 1016, 1029, 1085, 1146, 1171], "q = (0, 1/2, 1/2)": [-19, 55, 57, 83, 84, 90, 96, 100, 106, 110, 121, 121, 138, 141, 148, 152, 153, 156, 157, 165, 169, 179, 189, 196, 197, 207, 216, 216, 221, 222, 222, 231, 238, 241, 243, 256, 258, 275, 277, 288, 290, 298, 300, 307, 311, 315, 323, 330, 337, 343, 352, 365, 370, 374, 377, 387, 392, 393, 397, 399, 401, 416, 419, 423, 449, 452, 454, 467, 468, 481, 491, 495, 502, 504, 510, 515, 519, 523, 528, 533, 538, 547, 553, 566, 580, 607, 608, 638, 640, 677, 686, 862, 875, 886, 892, 927, 936, 945, 951, 1008, 1017, 1029, 1085, 1146, 1171], "q = (0, 0, 1/2)": [33, 48, 56, 57, 62, 73, 87, 97, 99, 102, 107, 118, 121, 125, 131, 139, 144, 146, 155, 166, 167, 171, 174, 187, 197, 201, 203, 220, 223, 227, 230, 232, 241, 248, 256, 262, 265, 270, 290, 295, 298, 303, 308, 310, 317, 321, 324, 336, 338, 346, 351, 357, 365, 372, 377, 379, 382, 397, 397, 399, 403, 412, 418, 420, 428, 449, 456, 472, 484, 486, 487, 492, 492, 510, 515, 521, 530, 530, 533, 550, 551, 555, 563, 568, 585, 592, 600, 632, 654, 674, 683, 848, 863, 883, 891, 930, 942, 948, 952, 1010, 1019, 1064, 1072, 1147, 1181], "q = (1/2, 0, 0)": [69, 79, 83, 84, 94, 102, 103, 106, 116, 118, 122, 129, 138, 138, 151, 157, 162, 165, 169, 179, 183, 196, 211, 215, 218, 222, 232, 235, 238, 240, 244, 253, 253, 260, 263, 267, 270, 273, 276, 278, 285, 304, 305, 309, 319, 322, 331, 339, 341, 341, 348, 355, 363, 366, 373, 380, 382, 409, 411, 413, 415, 424, 426, 438, 446, 449, 464, 470, 470, 472, 488, 496, 497, 501, 511, 514, 519, 526, 534, 538, 540, 554, 554, 562, 577, 583, 588, 606, 634, 668, 679, 851, 860, 892, 906, 922, 946, 957, 966, 1011, 1030, 1031, 1069, 1147, 1150], "q = (1/2, 0, 1/2)": [70, 81, 86, 90, 94, 96, 98, 104, 117, 119, 132, 133, 137, 146, 148, 150, 163, 165, 169, 184, 184, 190, 201, 217, 221, 223, 230, 231, 236, 241, 245, 251, 255, 257, 260, 267, 274, 276, 283, 283, 288, 291, 309, 309, 317, 318, 326, 336, 338, 342, 354, 359, 359, 364, 374, 380, 383, 403, 412, 414, 420, 424, 424, 447, 448, 448, 462, 470, 470, 475, 488, 490, 497, 502, 505, 516, 519, 527, 531, 538, 543, 548, 561, 566, 572, 584, 594, 601, 635, 668, 679, 852, 860, 893, 901, 928, 943, 960, 966, 1008, 1030, 1031, 1070, 1147, 1150], "q = (1/2, 1/2, 0)": [79, 80, 85, 87, 91, 94, 95, 111, 114, 119, 132, 134, 135, 140, 149, 155, 158, 168, 170, 178, 186, 194, 198, 202, 221, 230, 231, 232, 239, 244, 244, 249, 251, 257, 259, 270, 270, 274, 283, 286, 289, 303, 306, 313, 318, 322, 335, 335, 342, 345, 347, 354, 366, 370, 380, 380, 393, 401, 405, 414, 416, 427, 430, 444, 449, 457, 458, 464, 472, 476, 489, 496, 500, 503, 506, 508, 511, 531, 536, 540, 546, 547, 553, 563, 575, 585, 588, 616, 630, 665, 682, 852, 864, 889, 906, 929, 933, 964, 969, 1005, 1031, 1036, 1066, 1146, 1150], "q = (1/2, 1/2, 1/2)": [80, 84, 88, 91, 91, 96, 99, 102, 116, 122, 130, 135, 137, 142, 149, 156, 158, 161, 165, 174, 178, 192, 201, 214, 219, 231, 233, 235, 241, 242, 244, 250, 252, 253, 263, 267, 268, 274, 281, 282, 298, 300, 309, 312, 317, 322, 329, 337, 337, 344, 349, 355, 366, 372, 380, 387, 388, 398, 401, 413, 424, 426, 426, 447, 450, 457, 460, 462, 471, 476, 491, 496, 498, 503, 504, 508, 518, 522, 537, 538, 546, 551, 553, 559, 576, 582, 594, 615, 631, 664, 683, 852, 866, 890, 910, 920, 932, 968, 970, 1006, 1031, 1035, 1065, 1146, 1150]}, "dispersion_cm-1": {"(ζ, 0, 0)": {"ζ = 0": [0, 0, 0, 61, 62, 85, 86, 90, 99, 109, 113, 121, 127, 137, 139, 140, 151, "…", 1019, 1053, 1064, 1147, 1154], "ζ = 1/4*": [52, 57, 73, 79, 90, 93, 95, 102, 105, 113, 121, 128, 131, 136, 141, "…", 1024, 1035, 1068, 1145, 1151], "ζ = 1/2": [69, 79, 83, 84, 94, 102, 103, 106, 116, 118, 122, 129, 138, 138, 151, "…", 1030, 1031, 1069, 1147, 1150]}, "(0, ζ, 0)": {"ζ = 0": [0, 0, 0, 40, 62, 85, 86, 90, 93, 103, 109, 121, 126, 127, 139, 140, 150, "…", 1019, 1062, 1064, 1147, 1158], "ζ = 1/4*": [36, 42, 49, 55, 77, 84, 91, 93, 102, 107, 118, 124, 130, 134, 140, "…", 1020, 1036, 1081, 1146, 1165], "ζ = 1/2": [-23, 41, 67, 79, 90, 93, 95, 104, 109, 111, 115, 131, 134, 143, 148, "…", 1016, 1029, 1085, 1146, 1171]}, "(0, 0, ζ)": {"ζ = 0": [0, 0, 0, 40, 62, 85, 86, 90, 93, 102, 109, 121, 125, 127, 139, 144, 149, "…", 1019, 1064, 1070, 1147, 1178], "ζ = 1/4*": [24, 30, 42, 59, 60, 78, 81, 90, 94, 104, 106, 121, 123, 131, 133, "…", 1019, 1064, 1071, 1147, 1179], "ζ = 1/2": [33, 48, 56, 57, 62, 73, 87, 97, 99, 102, 107, 118, 121, 125, 131, "…", 1019, 1063, 1072, 1147, 1181]}}, "density_of_states": {"bin_width_cm-1": 100, "percent_of_modes": [6, 16, 17, 16, 14, 13, 4, 0, 3, 4, 4, 2], "percent_imaginary": "<0.1"}, "mean_frequency_cm-1": null, "zero_point_energy_meV_per_atom": null, "vibrational_entropy_J_per_K_mol_atoms": null, "isochoric_heat_capacity_J_per_K_mol_atoms": null}, "ground_state": {"method": "r²SCAN+U", "program": "our DFT code", "energy_above_hull_meV_per_atom": 0, "magnetic_order_without_4f_moments": "ferromagnetic", "kind_of_order_is_decided_in_this_method": false}, "notes_on_the_results": {"notes": ["There are imaginary modes at 2 of the 8 wavevectors that were calculated. The lowest calculated mode is 23i cm⁻¹ at q = (0, 1/2, 0). It has 57% of its kinetic energy on O and 41% on Nd. O moves furthest. So the crystal would probably distort at 0 K, unless zero-point motion prevents it. Heat can make such a structure stable, which harmonic phonons can't show.", "The sums over the modes don't count as values, since they need every mode to be real. With every imaginary mode taken as a real one of the same size, the sums over the zone give a mean frequency of 418 cm⁻¹, a zero-point energy of 77.8 meV per atom, and at 298 K an entropy of 17.6 and a heat capacity of 17.8 J/(K·mol of atoms). The lowest gap in the spectrum runs from 654 to 664 cm⁻¹.", "The forces are those of its calculated ferromagnetic order at 0 K.", "Its d or f orbitals are ordered, and how its modes split depends on which of their states the search found.", "The remaining notes are on the crystal's structure and ground state.", "The crystal's relaxation began in space group C2/m with 35 atoms in the primitive cell, and didn't keep that symmetry.", "The magnetic order is undecided, since the lowest states are too close to rank with confidence."]}, "run_times": {"this_property": ["Our DFT code, r²SCAN+U single point, 319 runs (70 atoms, 72 k-points, spin-polarised): 4.0 to 19 min each on 16 vCPUs, summing to 52 h.", "Our DFT code, r²SCAN+U single point, 636 runs (140 atoms, 36 k-points, spin-polarised): 4.3 to 24 min each on 32 vCPUs, summing to 130 h.", "Our DFT code, PBEsol+U single point, 4 runs (spin-polarised): from 3.1 min (70 atoms, 12 k-points) to 42 min (70 atoms, 64 k-points) on 16 vCPUs (Intel Xeon), summing to 54 min.", "Our DFT code, PBEsol+U search for the lowest filling of the orbitals (70 atoms, 4 k-points, spin-polarised, light settings): 10 min on 16 vCPUs (Intel Xeon).", "Our DFT code, PBEsol+U relaxation, unconverged (70 atoms, 30 k-points, spin-polarised, 30 steps): 3.8 h on 16 vCPUs (Intel Xeon).", "Our DFT code, PBEsol+U relaxation, 2 runs (70 atoms, spin-polarised, 2 steps): 16 min (60 k-points) and 18 min (30 k-points) on 16 vCPUs.", "Our DFT code, PBEsol+U single point with band energies, 3 runs (35 atoms, 105 k-points, spin-polarised): from 3.8 min (bands at 29 k-points) to 9.2 min (bands at 167 k-points) on 16 vCPUs (Intel Xeon), summing to 17 min.", "Our DFT code, PBEsol+U DFPT permittivity and Born charges with their ground state (35 atoms, 105 k-points, spin-polarised): 80 min on 32 vCPUs (Intel Xeon).", "phonopy, phonon spectrum and thermal properties from given force constants (35 atoms): 22 s on 4 vCPUs (AMD EPYC).", "phonopy, phonon density of states from given force constants (35 atoms): 7 s on 4 vCPUs (AMD EPYC).", "phonopy, phonon dispersion from given force constants (35 atoms): 2 s on 4 vCPUs (AMD EPYC).", "Together these used 5135 vCPU-hours."]}}